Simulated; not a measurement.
{"material": "amorphous Al₀.₉La₀.₁O₁.₅ on 4H-SiC", "family": "amorphous insulators on GaN and silicon carbide", "design": {"channel": "4H-SiC", "host": "Al", "guest": "La", "share": 0.1, "nitrogen": 0}, "what": "one cell of amorphous Al₀.₉La₀.₁O₁.₅", "formula": "Al43La5O72", "method": "Quenched from the melt with the learned potential PET-MAD, which also gave the vibrations, and relaxed with its cell in r²SCAN (our DFT code). The gap with vibrations is from one snapshot, so its difference from the gap at rest is noisy. A gap is at Γ. It passes over one filled level for every 20 anions, and up to as many empty ones that are spread over fewer than ten atoms. Our DFT code is version 0.2.0, and VASP is version 6.6.1, in our patched build r10. PET-MAD gives forces in two ways, as the gradient of its energy and by a quicker direct prediction, which needn't agree with it. This cell was quenched with the gradient, and the glasses in the method's own check against measurements with the direct forces. The optical permittivity is from r²SCAN in VASP.", "check_against_measurements": {"summary": "Barriers for holes were compared with 18 photoemission values from three groups, mostly of simple oxides on GaN. A change of insulator within one group's values was 0.63 eV off, against 1.03 eV for predicting no change, but among the metal oxides alone it was hardly better than predicting no change. Barriers for electrons failed the same check (1.6 eV off, no better than no change), and oxynitrides, the interface's own dipole and the other properties are unchecked.", "properties": {"barrier for holes": {"bar": "missed, with an error in a change of 0.63 eV, where 0.5 was allowed and predicting no change gives 1.03", "least_change_taken_as_resolved": "0.65 eV"}}, "failed": {"barrier for electrons": "an error in a change of 1.63 eV, against a bar of 0.50 and 1.60 for predicting no change"}}, "known_limit": "Against 12 measured cases on GaN and SiC, ten of this method's conduction edges were within about 0.8 eV, as often high as low. MgO's was about 3 eV too low, and that of an oxide of Al and Ti 1.5 eV too high. So a change in the barrier for electrons between insulators was no better than predicting none.", "caveats": ["By our own rule, a cell is partly crystallised if its cations' strongest Bragg peak is over half a perfect crystal's. Glassy ones have 0.15 to 0.4 of it, and some lie between.", "The hybrid's gaps of these glasses can miss those of real films by about 2 eV either way. Silica's is 9.9 eV against a measured 8.9 (Afanas'ev and Stesmans, 2000), and MgO's barriers on GaN are 2.3 eV for holes and 0.1 for electrons, against a measured 1.2 and 2.8 (Supardan and colleagues, 2019)."], "quench_ps": 13.8, "partly_crystallised": false, "density_g_cm3": 3.242, "optical_permittivity_zz": 2.732, "gap_ev": {"r2scan": 4.402, "hse06": 5.487, "dielectric_dependent_pbe0": 7.38, "dielectric_dependent_pbe0_with_vibrations": 7.201}, "cations": {"Al": {"anions_around": 4.163, "median_bond_angstrom": 1.776}, "La": {"anions_around": 7.2, "median_bond_angstrom": 2.553}}, "largest_force_left_ev_angstrom": 0.051, "structure_from_learned_potential": {"lattice_angstrom": [[11.527, 0.0, 0.0], [0.0, 11.527, 0.0], [0.0, 0.0, 11.527]], "sites_fractional": [["Al", 0.0367, 0.4667, 0.5466], ["O", 0.4554, 0.5047, 0.9166], ["Al", 0.6345, 0.6334, 0.1029], ["O", 0.1686, 0.2695, 0.1323], ["O", 0.5401, 0.5551, 0.214], ["O", 0.7114, 0.8735, 0.8288], ["O", 0.1729, 0.0988, 0.9488], ["Al", 0.6983, 0.1169, 0.2737], ["O", 0.3386, 0.3262, 0.689], ["Al", 0.4346, 0.9916, 0.8484], ["O", 0.5203, 0.9678, 0.7161], ["La", 0.1866, 0.1768, 0.6429], ["O", 0.9188, 0.3907, 0.6179], ["O", 0.39, 0.7798, 0.5555], ["Al", 0.1964, 0.862, 0.2318], ["O", 0.8609, 0.6561, 0.8291], ["O", 0.76, 0.7058, 0.0309], ["O", 0.6127, 0.3288, 0.2904], ["O", 0.7213, 0.9414, 0.0748], ["O", 0.1769, 0.1267, 0.4244], ["O", 0.7366, 0.1818, 0.4223], ["O", 0.0472, 0.6298, 0.0475], ["O", 0.3225, 0.3067, 0.932], ["O", 0.1021, 0.0105, 0.7311], ["O", 0.3586, 0.2117, 0.3089], ["Al", 0.9903, 0.9521, 0.0516], ["Al", 0.7068, 0.332, 0.4023], ["O", 0.0423, 0.5925, 0.6399], ["Al", 0.9225, 0.5043, 0.2935], ["Al", 0.1636, 0.6031, 0.7404], ["Al", 0.0546, 0.871, 0.763], ["La", 0.8833, 0.5004, 0.9884], ["Al", 0.2544, 0.9896, 0.0411], ["O", 0.9416, 0.0899, 0.0009], ["O", 0.6088, 0.6121, 0.4459], ["O", 0.8167, 0.3091, 0.9429], ["Al", 0.6538, 0.9002, 0.6845], ["Al", 0.5544, 0.6662, 0.3128], ["O", 1.0, 0.2103, 0.3149], ["O", 0.9884, 0.171, 0.5579], ["O", 0.9608, 0.4106, 0.1733], ["Al", 0.8081, 0.9348, 0.4395], ["Al", 0.3282, 0.0956, 0.4049], ["O", 0.2186, 0.8672, 0.3864], ["Al", 0.3758, 0.4222, 0.0202], ["O", 0.5696, 0.1797, 0.5954], ["O", 0.8333, 0.3892, 0.345], ["O", 0.6896, 0.4857, 0.078], ["Al", 0.4639, 0.0944, 0.6456], ["O", 0.0145, 0.212, 0.7913], ["Al", 0.5786, 0.4879, 0.81], ["O", 0.4424, 0.7604, 0.3195], ["O", 0.0191, 0.5281, 0.4089], ["O", 0.1639, 0.7604, 0.7675], ["Al", 0.4652, 0.6995, 0.6558], ["Al", 0.1824, 0.5788, 0.9962], ["Al", 0.5406, 0.4913, 0.5239], ["Al", 0.7126, 0.6952, 0.5247], ["Al", 0.9936, 0.7088, 0.1606], ["Al", 0.3693, 0.8439, 0.4228], ["O", 0.5244, 0.9752, 0.9628], ["O", 0.7271, 0.434, 0.7755], ["Al", 0.8992, 0.2877, 0.2406], ["Al", 0.4588, 0.6608, 0.9269], ["Al", 0.0245, 0.109, 0.4239], ["O", 0.4263, 0.7484, 0.797], ["O", 0.5219, 0.7221, 0.0478], ["O", 0.9607, 0.8081, 0.6605], ["O", 0.3467, 0.0883, 0.5571], ["O", 0.8055, 0.5999, 0.6024], ["O", 0.0144, 0.9145, 0.9044], ["O", 0.4063, 0.4488, 0.4803], ["O", 0.7969, 0.1943, 0.1714], ["O", 0.7333, 0.986, 0.5766], ["O", 0.7782, 0.2159, 0.6914], ["O", 0.5582, 0.3233, 0.8273], ["O", 0.101, 0.7462, 0.2561], ["O", 0.9594, 0.9682, 0.4261], ["La", 0.5081, 0.9078, 0.175], ["Al", 0.7781, 0.4515, 0.6353], ["O", 0.2627, 0.4899, 0.0883], ["Al", 0.0445, 0.0799, 0.8668], ["Al", 0.4119, 0.2803, 0.8107], ["Al", 0.3062, 0.441, 0.5944], ["O", 0.8838, 0.6332, 0.2309], ["O", 0.4685, 0.3375, 0.1128], ["La", 0.1865, 0.3291, 0.2997], ["Al", 0.4426, 0.1963, 0.1826], ["O", 0.3053, 0.9272, 0.9001], ["O", 0.2946, 0.6799, 0.9559], ["O", 0.2876, 0.5752, 0.6625], ["O", 0.8127, 0.7837, 0.4563], ["O", 0.9217, 0.8438, 0.1349], ["O", 0.416, 0.9793, 0.3651], ["O", 0.6154, 0.632, 0.8601], ["O", 0.1217, 0.9596, 0.1295], ["O", 0.711, 0.1264, 0.9106], ["Al", 0.2412, 0.2122, 0.0194], ["Al", 0.2872, 0.7865, 0.8511], ["O", 0.6628, 0.7425, 0.2264], ["O", 0.5276, 0.5489, 0.6667], ["Al", 0.7103, 0.2749, 0.8295], ["O", 0.1274, 0.5263, 0.8629], ["Al", 0.5874, 0.417, 0.1738], ["O", 0.6211, 0.7645, 0.6264], ["Al", 0.7084, 0.1406, 0.5715], ["Al", 0.7341, 0.7243, 0.8797], ["Al", 0.9154, 0.6672, 0.6912], ["Al", 0.7714, 0.8179, 0.1443], ["O", 0.3995, 0.1288, 0.7863], ["O", 0.7352, 0.9745, 0.3134], ["O", 0.3143, 0.8814, 0.1379], ["O", 0.3478, 0.1143, 0.0832], ["O", 0.672, 0.4055, 0.5316], ["Al", 0.8174, 0.1753, 0.0156], ["La", 0.0438, 0.7734, 0.4519], ["O", 0.1651, 0.3866, 0.5476], ["Al", 0.6714, 0.9814, 0.9401], ["Al", 0.928, 0.2431, 0.6733], ["O", 0.5655, 0.1111, 0.2025]]}, "structure_after_r2scan": {"lattice_angstrom": [[11.606, 0.04, 0.185], [0.04, 11.532, 0.375], [0.185, 0.375, 11.521]], "sites_fractional": [["Al", 0.0384, 0.4742, 0.5448], ["O", 0.4562, 0.5029, 0.9171], ["Al", 0.6322, 0.614, 0.1125], ["O", 0.1426, 0.2636, 0.1058], ["O", 0.5478, 0.5299, 0.242], ["O", 0.7125, 0.8728, 0.8361], ["O", 0.1763, 0.0927, 0.9351], ["Al", 0.6742, 0.1398, 0.2558], ["O", 0.3428, 0.3282, 0.683], ["Al", 0.4392, 0.9895, 0.8464], ["O", 0.5214, 0.9691, 0.713], ["La", 0.192, 0.1825, 0.6323], ["O", 0.9193, 0.3974, 0.6192], ["O", 0.3985, 0.7851, 0.5584], ["Al", 0.2015, 0.8523, 0.2294], ["O", 0.8607, 0.6551, 0.8286], ["O", 0.7598, 0.6853, 0.0321], ["O", 0.623, 0.2862, 0.2991], ["O", 0.7159, 0.9136, 0.0823], ["O", 0.1726, 0.1184, 0.4273], ["O", 0.7771, 0.197, 0.46], ["O", 0.0516, 0.6258, 0.0548], ["O", 0.3268, 0.3053, 0.9284], ["O", 0.1065, 0.0111, 0.7226], ["O", 0.3454, 0.2088, 0.2912], ["Al", 0.9946, 0.9477, 0.046], ["Al", 0.7074, 0.3237, 0.4179], ["O", 0.0416, 0.594, 0.6406], ["Al", 0.91, 0.5121, 0.2953], ["Al", 0.159, 0.6027, 0.7413], ["Al", 0.0574, 0.8712, 0.7582], ["La", 0.8929, 0.4981, 0.984], ["Al", 0.2565, 0.9829, 0.0331], ["O", 0.9459, 0.0864, 0.9963], ["O", 0.6106, 0.6258, 0.4567], ["O", 0.8235, 0.3119, 0.939], ["Al", 0.6562, 0.9023, 0.6929], ["Al", 0.5472, 0.6529, 0.321], ["O", 0.9986, 0.2277, 0.3161], ["O", 0.9972, 0.1822, 0.5617], ["O", 0.9596, 0.4237, 0.1771], ["Al", 0.797, 0.9632, 0.4427], ["Al", 0.3221, 0.0935, 0.3983], ["O", 0.2149, 0.8564, 0.3848], ["Al", 0.3776, 0.413, 0.0173], ["O", 0.58, 0.189, 0.5999], ["O", 0.8123, 0.3991, 0.3327], ["O", 0.6858, 0.4691, 0.0875], ["Al", 0.4689, 0.1012, 0.6388], ["O", 0.0244, 0.2148, 0.7868], ["Al", 0.5809, 0.4899, 0.8134], ["O", 0.4363, 0.7498, 0.3225], ["O", 0.0015, 0.5334, 0.4086], ["O", 0.1654, 0.7587, 0.7691], ["Al", 0.4779, 0.7088, 0.6593], ["Al", 0.1819, 0.5722, 0.998], ["Al", 0.545, 0.5005, 0.5354], ["Al", 0.7133, 0.7099, 0.523], ["Al", 0.0002, 0.7084, 0.1615], ["Al", 0.3653, 0.838, 0.4215], ["O", 0.5269, 0.971, 0.9607], ["O", 0.7266, 0.438, 0.7736], ["Al", 0.8903, 0.2965, 0.2422], ["Al", 0.4615, 0.6564, 0.9307], ["Al", 0.0202, 0.1223, 0.4285], ["O", 0.4294, 0.7473, 0.7988], ["O", 0.5177, 0.6991, 0.0573], ["O", 0.9655, 0.8115, 0.658], ["O", 0.3589, 0.1012, 0.545], ["O", 0.8092, 0.6113, 0.5984], ["O", 0.0162, 0.913, 0.8994], ["O", 0.4165, 0.4659, 0.4828], ["O", 0.7998, 0.2011, 0.1678], ["O", 0.7399, 0.9926, 0.5922], ["O", 0.7851, 0.2164, 0.7092], ["O", 0.5594, 0.3225, 0.8307], ["O", 0.1014, 0.7406, 0.2579], ["O", 0.9491, 0.987, 0.4236], ["La", 0.5133, 0.8976, 0.1753], ["Al", 0.7802, 0.4599, 0.6319], ["O", 0.2599, 0.4729, 0.0893], ["Al", 0.0495, 0.0766, 0.8571], ["Al", 0.4161, 0.2793, 0.8044], ["Al", 0.3063, 0.4485, 0.5897], ["O", 0.8754, 0.6475, 0.2309], ["O", 0.4677, 0.3329, 0.1168], ["La", 0.1755, 0.3357, 0.2632], ["Al", 0.4291, 0.1843, 0.1663], ["O", 0.3093, 0.9212, 0.8961], ["O", 0.2942, 0.6728, 0.9582], ["O", 0.2817, 0.5713, 0.6657], ["O", 0.8051, 0.8085, 0.4501], ["O", 0.9221, 0.8379, 0.1273], ["O", 0.4051, 0.9758, 0.3553], ["O", 0.6167, 0.6317, 0.8619], ["O", 0.1243, 0.9477, 0.1216], ["O", 0.7157, 0.1256, 0.926], ["Al", 0.2303, 0.2079, 0.0041], ["Al", 0.2883, 0.7828, 0.8488], ["O", 0.6566, 0.7248, 0.2282], ["O", 0.5288, 0.5551, 0.674], ["Al", 0.7128, 0.2785, 0.8362], ["O", 0.1182, 0.5264, 0.8708], ["Al", 0.5858, 0.396, 0.1873], ["O", 0.6274, 0.771, 0.6332], ["Al", 0.7202, 0.1468, 0.5936], ["Al", 0.7335, 0.7199, 0.8831], ["Al", 0.9156, 0.6701, 0.6888], ["Al", 0.7788, 0.7842, 0.1456], ["O", 0.4039, 0.1292, 0.7818], ["O", 0.7072, 0.013, 0.3344], ["O", 0.3196, 0.8762, 0.1343], ["O", 0.3359, 0.1117, 0.0741], ["O", 0.6748, 0.4148, 0.5336], ["Al", 0.8268, 0.1761, 0.0154], ["La", 0.0267, 0.7921, 0.4457], ["O", 0.1686, 0.3979, 0.5414], ["Al", 0.6755, 0.9774, 0.95], ["Al", 0.9321, 0.2485, 0.6753], ["O", 0.5578, 0.1087, 0.1725]]}, "run_times": ["r²SCAN and HSE06 on the channel's crystal in our DFT code (8 atoms): 8 s on 16 vCPUs (Intel Xeon).", "melt and quench of the insulator on the channel with PET-MAD, 10 runs (290 atoms): 788 to 1,749 s each on 16 vCPUs (AMD EPYC, Intel Xeon).", "r²SCAN relaxation of the stack in our DFT code, 10 runs (386 atoms): 160 to 285 s each on 16 vCPUs (AMD EPYC, Intel Xeon).", "melt, quench and vibrations of the glass with PET-MAD, on its energy's gradient, 6 runs (120 atoms): 4,517 to 4,738 s each on 4 vCPUs (AMD EPYC).", "r²SCAN relaxation of the glass in our DFT code, 6 runs (120 atoms): 116 to 325 s each on 16 vCPUs (AMD EPYC, Intel Xeon).", "levels of the glass in our DFT code, once with HSE06 and twice with dielectric-dependent PBE0, 6 runs (120 atoms): 191 to 395 s each on 16 vCPUs (AMD EPYC, Intel Xeon)."]}